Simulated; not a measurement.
{"material": "amorphous LaSmO₃ on GaN", "family": "amorphous insulators on GaN and silicon carbide", "design": {"channel": "GaN", "host": "Sm", "guest": "La", "share": 0.5, "nitrogen": 0}, "what": "one cell of amorphous LaSmO₃", "formula": "La19Sm19O57", "method": "Quenched from the melt with the learned potential PET-MAD, which also gave the vibrations, and relaxed with its cell in r²SCAN (our DFT code). The gap with vibrations is from one snapshot, so its difference from the gap at rest is noisy. A gap is at Γ. It passes over one filled level for every 20 anions, and up to as many empty ones that are spread over fewer than ten atoms. The optical permittivity is from r²SCAN in VASP.", "check_against_measurements": {"summary": "Barriers for holes were compared with 18 photoemission values from three groups, mostly of simple oxides on GaN. A change of insulator within one group's values was 0.63 eV off, against 1.03 eV for predicting no change, but among the metal oxides alone it was hardly better than predicting no change. Barriers for electrons failed the same check (1.6 eV off, no better than no change), and oxynitrides, the interface's own dipole and the other properties are unchecked.", "properties": {"barrier for holes": {"bar": "missed, with an error in a change of 0.63 eV, where 0.5 was allowed and predicting no change gives 1.03", "least_change_taken_as_resolved": "0.65 eV"}}, "failed": {"barrier for electrons": "an error in a change of 1.63 eV, against a bar of 0.50 and 1.60 for predicting no change"}}, "known_limit": "Against 12 measured cases on GaN and SiC, ten of this method's conduction edges were within about 0.8 eV, as often high as low. MgO's was about 3 eV too low, and that of an oxide of Al and Ti 1.5 eV too high. So a change in the barrier for electrons between insulators was no better than predicting none. Where our DFT code holds a lanthanide's 4f shell in the core, it uses pslibrary's PAW files with an added f projector. That projector was set by agreement with VASP, so a repeat in VASP isn't wholly independent.", "caveats": ["The learned potential treated Sm as Y. DFT has Sm with its 4f shell in the core, so the edges leave out any 4f levels.", "By our own rule, a cell is partly crystallised if its cations' strongest Bragg peak is over half a perfect crystal's. Glassy ones have 0.15 to 0.4 of it, and some lie between.", "The hybrid's gaps of these glasses can miss those of real films by about 2 eV either way. Silica's is 9.9 eV against a measured 8.9 (Afanas'ev and Stesmans, 2000), and MgO's barriers on GaN are 2.3 eV for holes and 0.1 for electrons, against a measured 1.2 and 2.8 (Supardan and colleagues, 2019)."], "quench_ps": 13.8, "partly_crystallised": true, "density_g_cm3": 6.493, "optical_permittivity_zz": 4.005, "gap_ev": {"r2scan": 3.629, "hse06": 4.59, "dielectric_dependent_pbe0": 5.319, "dielectric_dependent_pbe0_with_vibrations": 5.303}, "cations": {"La": {"anions_around": 6.105, "median_bond_angstrom": 2.461}, "Sm": {"anions_around": 5.895, "median_bond_angstrom": 2.334}}, "largest_force_left_ev_angstrom": 0.053, "structure_from_learned_potential": {"lattice_angstrom": [[11.628, 0.0, 0.0], [0.0, 11.628, 0.0], [0.0, 0.0, 11.628]], "sites_fractional": [["La", 0.4457, 0.8463, 0.0457], ["O", 0.4046, 0.3985, 0.7599], ["La", 0.9714, 0.6458, 0.8106], ["La", 0.9461, 0.4448, 0.103], ["O", 0.347, 0.2358, 0.4414], ["La", 0.4457, 0.592, 0.7807], ["La", 0.1451, 0.2031, 0.0862], ["O", 0.7743, 0.0859, 0.0238], ["O", 0.6399, 0.4371, 0.2194], ["Sm", 0.4106, 0.1366, 0.0921], ["O", 0.5739, 0.4748, 0.533], ["O", 0.328, 0.5349, 0.9843], ["O", 0.5294, 0.9494, 0.4989], ["Sm", 0.93, 0.7432, 0.1082], ["O", 0.0828, 0.0851, 0.2511], ["La", 0.2147, 0.42, 0.8657], ["O", 0.2995, 0.2538, 0.9546], ["La", 0.9364, 0.962, 0.9053], ["O", 0.9934, 0.5736, 0.6199], ["O", 0.3499, 0.7136, 0.5455], ["O", 0.1037, 0.2986, 0.722], ["Sm", 0.977, 0.9199, 0.5987], ["O", 0.1038, 0.7781, 0.514], ["Sm", 0.4503, 0.5953, 0.4392], ["La", 0.7106, 0.8733, 0.4406], ["Sm", 0.2274, 0.7945, 0.8457], ["O", 0.2474, 0.7842, 0.0402], ["Sm", 0.9584, 0.2486, 0.8373], ["O", 0.5431, 0.2728, 0.0362], ["O", 0.3752, 0.1718, 0.6897], ["O", 0.5854, 0.7066, 0.687], ["Sm", 0.65, 0.0441, 0.8865], ["O", 0.5893, 0.2259, 0.4981], ["O", 0.8456, 0.2684, 0.4806], ["La", 0.6998, 0.369, 0.3949], ["O", 0.5603, 0.6736, 0.1087], ["O", 0.639, 0.2227, 0.7964], ["O", 0.3654, 0.5335, 0.2741], ["Sm", 0.6914, 0.631, 0.246], ["Sm", 0.7147, 0.3988, 0.8354], ["O", 0.8629, 0.7708, 0.9268], ["O", 0.1079, 0.5222, 0.4255], ["La", 0.2077, 0.6043, 0.1371], ["O", 0.5177, 0.9968, 0.178], ["O", 0.0882, 0.2761, 0.4121], ["La", 0.9972, 0.3757, 0.5586], ["O", 0.4707, 0.0504, 0.9181], ["O", 0.2663, 0.023, 0.0757], ["Sm", 0.7034, 0.9626, 0.1514], ["O", 0.7828, 0.5772, 0.795], ["O", 0.8504, 0.0129, 0.4858], ["O", 0.8186, 0.3372, 0.9715], ["La", 0.4983, 0.8882, 0.6931], ["O", 0.673, 0.9781, 0.7172], ["O", 0.1317, 0.0287, 0.549], ["O", 0.644, 0.8741, 0.9861], ["O", 0.6126, 0.694, 0.4096], ["La", 0.485, 0.4718, 0.0917], ["O", 0.5826, 0.5218, 0.9106], ["Sm", 0.1923, 0.6055, 0.5765], ["O", 0.2124, 0.6212, 0.7685], ["O", 0.9905, 0.9166, 0.088], ["O", 0.8611, 0.3051, 0.2221], ["O", 0.0423, 0.6111, 0.0067], ["Sm", 0.2366, 0.3946, 0.3467], ["Sm", 0.4541, 0.2359, 0.846], ["O", 0.2987, 0.9694, 0.3605], ["La", 0.7511, 0.1524, 0.6251], ["Sm", 0.2004, 0.1298, 0.3944], ["O", 0.4189, 0.7771, 0.8583], ["La", 0.4904, 0.0941, 0.3766], ["O", 0.2879, 0.9164, 0.708], ["La", 0.9111, 0.1489, 0.3367], ["La", 0.198, 0.105, 0.7345], ["O", 0.778, 0.8122, 0.2448], ["O", 0.3215, 0.471, 0.5187], ["La", 0.1629, 0.9101, 0.192], ["O", 0.8432, 0.3334, 0.711], ["O", 0.1374, 0.421, 0.1789], ["O", 0.0469, 0.8426, 0.7762], ["O", 0.8004, 0.6045, 0.092], ["O", 0.0557, 0.3503, 0.9622], ["O", 0.0741, 0.1103, 0.9088], ["Sm", 0.6939, 0.6826, 0.9497], ["O", 0.9197, 0.0754, 0.7274], ["O", 0.8169, 0.5494, 0.3964], ["O", 0.7059, 0.1174, 0.2675], ["Sm", 0.4352, 0.3246, 0.5774], ["Sm", 0.7186, 0.2508, 0.1121], ["La", 0.7301, 0.6109, 0.5936], ["O", 0.8501, 0.7725, 0.5391], ["Sm", 0.2599, 0.8785, 0.5195], ["O", 0.3033, 0.2258, 0.2204], ["O", 0.0546, 0.7134, 0.2473], ["Sm", 0.9784, 0.6586, 0.419]]}, "structure_after_r2scan": {"lattice_angstrom": [[12.0, 0.1, 0.295], [0.1, 11.943, -0.254], [0.295, -0.254, 11.449]], "sites_fractional": [["La", 0.4355, 0.8473, 0.0501], ["O", 0.3866, 0.404, 0.756], ["La", 0.9736, 0.6517, 0.8105], ["La", 0.9389, 0.4416, 0.1021], ["O", 0.3627, 0.2136, 0.4355], ["La", 0.4411, 0.5838, 0.7973], ["La", 0.1471, 0.2048, 0.0792], ["O", 0.7701, 0.067, 0.999], ["O", 0.5845, 0.4914, 0.2858], ["Sm", 0.4108, 0.1335, 0.0959], ["O", 0.5811, 0.4797, 0.5496], ["O", 0.3345, 0.527, 0.9847], ["O", 0.4726, 0.9346, 0.494], ["Sm", 0.9233, 0.7403, 0.1154], ["O", 0.08, 0.0941, 0.2445], ["La", 0.2064, 0.4196, 0.8659], ["O", 0.2921, 0.2451, 0.9402], ["La", 0.9406, 0.9623, 0.9145], ["O", 0.9974, 0.5766, 0.6218], ["O", 0.3651, 0.71, 0.5641], ["O", 0.1084, 0.3029, 0.7172], ["Sm", 0.9885, 0.9273, 0.6033], ["O", 0.1181, 0.7739, 0.5164], ["Sm", 0.463, 0.5841, 0.4324], ["La", 0.7246, 0.8866, 0.4625], ["Sm", 0.2229, 0.7989, 0.8512], ["O", 0.2423, 0.7777, 0.049], ["Sm", 0.9658, 0.2355, 0.8297], ["O", 0.5388, 0.2881, 0.0636], ["O", 0.3996, 0.1796, 0.6933], ["O", 0.6013, 0.6981, 0.7374], ["Sm", 0.6552, 0.0289, 0.8483], ["O", 0.6027, 0.2259, 0.4883], ["O", 0.8482, 0.2749, 0.4703], ["La", 0.7058, 0.3771, 0.3914], ["O", 0.561, 0.6892, 0.1129], ["O", 0.6518, 0.2244, 0.794], ["O", 0.3473, 0.5455, 0.2609], ["Sm", 0.6896, 0.6466, 0.2599], ["Sm", 0.7286, 0.401, 0.8337], ["O", 0.8517, 0.7792, 0.9372], ["O", 0.1121, 0.5225, 0.4252], ["La", 0.1978, 0.6031, 0.1365], ["O", 0.5166, 0.9981, 0.1797], ["O", 0.0932, 0.2815, 0.4132], ["La", 0.9983, 0.3799, 0.5577], ["O", 0.4874, 0.0765, 0.9139], ["O", 0.2795, 0.0084, 0.0629], ["Sm", 0.6988, 0.9469, 0.1357], ["O", 0.7957, 0.5743, 0.795], ["O", 0.8683, 0.022, 0.4789], ["O", 0.8251, 0.3284, 0.9681], ["La", 0.4918, 0.8549, 0.6791], ["O", 0.6584, 0.9699, 0.6549], ["O", 0.148, 0.0299, 0.5627], ["O", 0.622, 0.8746, 0.9613], ["O", 0.6228, 0.7136, 0.4548], ["La", 0.4854, 0.4901, 0.1053], ["O", 0.5791, 0.5094, 0.9111], ["Sm", 0.2013, 0.6063, 0.5777], ["O", 0.2034, 0.6191, 0.7785], ["O", 0.9761, 0.9181, 0.1006], ["O", 0.8307, 0.311, 0.2195], ["O", 0.035, 0.6019, 0.0044], ["Sm", 0.2347, 0.3951, 0.3333], ["Sm", 0.4681, 0.2599, 0.8559], ["O", 0.2772, 0.9574, 0.3362], ["La", 0.7593, 0.1636, 0.6134], ["Sm", 0.2012, 0.1297, 0.394], ["O", 0.408, 0.7746, 0.8612], ["La", 0.5012, 0.0814, 0.3871], ["O", 0.2976, 0.9195, 0.7153], ["La", 0.9041, 0.1468, 0.322], ["La", 0.2357, 0.1076, 0.7479], ["O", 0.7731, 0.8184, 0.2533], ["O", 0.3319, 0.4671, 0.5026], ["La", 0.1528, 0.9126, 0.1865], ["O", 0.8559, 0.323, 0.7024], ["O", 0.1259, 0.4234, 0.1724], ["O", 0.043, 0.8399, 0.7785], ["O", 0.7974, 0.5943, 0.1006], ["O", 0.054, 0.3383, 0.9642], ["O", 0.0823, 0.0987, 0.9003], ["Sm", 0.6837, 0.6874, 0.9323], ["O", 0.89, 0.0617, 0.7402], ["O", 0.8154, 0.5528, 0.3987], ["O", 0.7182, 0.1007, 0.2534], ["Sm", 0.4413, 0.3237, 0.5718], ["Sm", 0.7159, 0.229, 0.0945], ["La", 0.7287, 0.6191, 0.5973], ["O", 0.8577, 0.7822, 0.5446], ["Sm", 0.2759, 0.88, 0.5108], ["O", 0.2838, 0.2297, 0.2162], ["O", 0.0558, 0.7198, 0.2477], ["Sm", 0.9842, 0.6604, 0.4259]]}, "run_times": ["r²SCAN and HSE06 on the channel's crystal in our DFT code (4 atoms): 11 s on 16 vCPUs (Intel Xeon).", "melt, quench and vibrations of the glass with PET-MAD, 6 runs (95 atoms): 1,414 to 2,015 s each on 4 vCPUs (AMD EPYC).", "r²SCAN relaxation of the glass in our DFT code, 6 runs (95 atoms): 332 to 1,106 s each on 16 vCPUs (Intel Xeon).", "levels of the glass in our DFT code, once with HSE06 and twice with dielectric-dependent PBE0, 6 runs (95 atoms): 405 to 576 s each on 16 vCPUs (Intel Xeon).", "melt and quench of the insulator on the channel with PET-MAD, 10 runs (272 atoms): 841 to 1,545 s each on 16 vCPUs (AMD EPYC, Intel Xeon).", "r²SCAN relaxation of the stack in our DFT code, 10 runs (362 atoms): 567 to 1,617 s each on 16 vCPUs (Intel Xeon)."]}